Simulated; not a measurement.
{"formula": "K3CrF6", "space_group": "Fm-3m", "property": "band gap and magnetic moments under pressure", "method": {"name": "r²SCAN+U (U = 1 eV on Cr), from cells of slightly less and more volume with the shape and atoms relaxed, at 0 K", "program": "dft", "known_error": "In our tests of r²SCAN on nine mostly stiff crystals without moments, the gap's dE/d ln V was on average 1.0 eV from the measured one and its dE/dP 7 meV per GPa, though a soft crystal's error per GPa can be many times that, and those tests say nothing of a magnet's slopes."}, "notes": ["The remaining notes are on the crystal's structure and ground state.", "In our tests on five chlorides and bromides, the gap in r²SCAN with a U was up to 1.5 eV too narrow. We have tested no fluoride, whose gap may be several eV too narrow.", "r²SCAN+U can choose the wrong magnetic order, or give one to a crystal that really has none."], "caution": "Some of these results are doubtful; see the notes after them.", "values": {"gap_slope_with_pressure_meV_per_GPa": 33.8, "gap_slope_with_log_volume_eV": -1.48, "least_direct_gap_slope_with_log_volume_eV": -1.48, "log_moment_slope_with_log_volume": 0.03, "hydrostatic_bulk_modulus_GPa": 43.9}, "structure": {"cell": {"a": 8.725}, "sites": [["K", "4a", 0, 0, 0], ["K", "8c", 0.25, 0.25, 0.25], ["Cr", "4b", 0.5, 0.5, 0.5], ["F", "24e", 0.2815, 0, 0]], "relaxed_in": "r²SCAN+U (U = 1 eV on Cr)", "starting_structure": "a calculated one from the Materials Cloud three-dimensional crystals database, as copied in the data set Massive Atomic Diversity"}, "ground_state": {"method": "r²SCAN+U", "program": "dft", "energy_above_hull_meV_per_atom": 28, "band_gap_eV": 4.3, "magnetic_order": "ferromagnetic", "kind_of_order_is_decided_in_this_method": false}, "notes_on_the_results": {"notes": ["With 2% less and more volume (steps of 0.02 in ln V), and the shape and atoms relaxed, in the same magnetic order, the pressure changes by +0.93 and −0.83 GPa, which is a bulk modulus of 43.9 GPa.", "The r²SCAN+U gap changes by +30 meV when squeezed and by −29 meV when stretched, so dE/d ln V is −1.48 eV and dE/dP is 33.8 meV per GPa.", "The gap stays direct, so the least direct gap has nearly the same slope.", "The integral of the spin density's size, which is 0.31 μB per atom, changes by −0.05% when squeezed and by +0.05% when stretched, so d ln m/d ln V is 0.03. The net moment doesn't change.", "In this method a strain lowers the structure's energy, so it is mechanically unstable, and these results are for it with its symmetry kept.", "The remaining notes are on the crystal's structure and ground state.", "The crystal lies 28 meV per atom above another structure of this formula, one built by analogy with a form of Na₃CrF₆, in space group P2_1/c.", "The magnetic order is undecided, since the lowest states are too close to rank with confidence."]}, "run_times": {"this_property": ["r²SCAN+U relaxation in a fixed cell, 3 runs (10 atoms, 6×6×6 k-mesh, spin-polarised): from 5 s (1 step) to 9 s (3 steps) on 16 vCPUs (AMD EPYC), summing to 22 s.", "r²SCAN+U single point with band energies, 3 runs (10 atoms, 6×6×6 k-mesh, bands at 22 k-points, spin-polarised): 15 to 16 s each on 4 vCPUs (AMD EPYC), summing to 46 s.", "Together these used 8.9 vCPU-minutes."]}}